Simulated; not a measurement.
{"formula": "La6Ir2O", "space_group": "P2_1/c", "property": "Mössbauer parameters", "of": {"nucleus": "193Ir"}, "method": {"name": "r²SCAN", "program": "our DFT code", "known_error": "In our tests its isomer shifts missed 7 measured ones by 0.12 mm/s on average, of a range of 2.5, but none was in an alloy."}, "notes": ["The parameters are for atoms at rest. They are calculated with harder PAW data than usual. Velocities are for the γ ray of 73 keV. The splitting has the sign of eQVzz, for the ground level's tabulated quadrupole moment Q of +751 mb (Stone, IAEA, INDC(NDS)-0833, 2021).", "The isomer shift is against Ir metal, from the density at the nucleus by a straight line that is fitted to the measured shifts of 7 sites. So few sites make the known error itself unsure, and five of them are complex ions, which we calculated in salts of our own choice. We have compared this nucleus's splitting with measurement in only one oxide, where they agreed.", "Spin–orbit coupling is left out, which can move the gradients at and beside Ir. In our tests it moved some heavy elements' by next to nothing, and Bi's in Bi₂Se₃ by over half.", "In our repeats, our DFT code's and VASP's largest splittings of this nucleus differed by over a quarter in 8 of 34 crystals."], "values": {"sites": {"Ir": {"isomer_shift_mm_per_s": 2.77}}}, "structure": {"cell": {"a": 6.713, "b": 7.318, "c": 11.991, "beta": 122.04}, "sites": [["La", "4e", 0.1133, 0.179, 0.438], ["La", "4e", 0.2525, 0.6581, 0.4313], ["La", "4e", 0.3652, 0.0481, 0.2366], ["Ir", "4e", 0.1817, 0.1083, 0.7352], ["O", "2a", 0, 0, 0]], "relaxed_in": "r²SCAN", "starting_structure": "a calculated one from the Alexandria database"}, "ground_state": {"method": "r²SCAN", "program": "our DFT code", "energy_above_hull_meV_per_atom": 30, "magnetic_order": "none"}, "notes_on_the_results": {"notes": ["By Löwdin's projections, Ir's d orbitals hold 8.03 electrons, and dxy + dx²−y² − (dxz + dyz)/2 − dz² is +0.05, with z along the axis of Vzz. These counts move charge from anions to cations, so they compare only between sites with like neighbours, and to about 0.03 electron. A positive imbalance makes Vzz more positive, but uneven p orbitals, which aren't counted, often outweigh it."]}, "run_times": {"this_property": ["Our DFT code, r²SCAN single point with electric field gradients, 2 runs (18 atoms, 800 eV cutoff): 96 s (200 k-points) and 2.6 min (400 k-points) on 16 vCPUs (AMD EPYC).", "Our DFT code, r²SCAN single point (18 atoms, 200 k-points): 27 s on 16 vCPUs (AMD EPYC).", "Together these used 75 vCPU-minutes."]}}